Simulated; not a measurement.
{"formula": "La2O2(SO4)", "space_group": "I-42m", "property": "electric field gradients and quadrupole couplings", "method": {"name": "r²SCAN", "program": "dft", "known_error": "In our tests on 74 crystals, 83 quadrupole couplings of various elements lay typically 10% from the measured ones, and within 25% four times in five, though small ones can be far off."}, "notes": ["The gradients are for atoms at rest. Vzz is the tensor's principal value of largest size. A coupling is the size of eQVzz/h, for the isotope's tabulated quadrupole moment Q (Stone, IAEA, INDC(NDS)-0833, 2021). A site's number counts its element's sites in the structure's order.", "The remaining notes are on the crystal's structure and ground state.", "The gap in r²SCAN is typically 20 to 30% too narrow, by our tests."], "structure": {"cell": {"a": 4.233, "c": 14.929}, "sites": [["La", "4e", 0, 0, 0.3281], ["S", "2a", 0, 0, 0], ["O", "4d", 0, 0.5, 0.25], ["O", "8i", 0.1988, 0.1988, 0.0582]], "relaxed_in": "r²SCAN", "starting_structure": "a guess, made by putting other elements into another crystal's structure, and relaxing or resizing it with learned potentials"}, "values": {"sites": {"La": {"Vzz_1e21_V_per_m2": -19.3, "asymmetry": 0.33, "Vzz_axis": "at right angles to c", "isotope": "139La", "quadrupole_coupling_size_MHz": 96.2, "highest_NQR_line_MHz": 20.4}, "S": {"Vzz_1e21_V_per_m2": -0.28, "asymmetry": 0.0, "isotope": "33S", "quadrupole_coupling_size_MHz": 0.467, "highest_NQR_line_MHz": 0.233}, "O1": {"Vzz_1e21_V_per_m2": 0.047, "asymmetry": 0.0, "isotope": "17O", "quadrupole_coupling_size_MHz": 0.029, "highest_NQR_line_MHz": 0.009}, "O2": {"Vzz_1e21_V_per_m2": 13.5, "asymmetry": 0.03, "isotope": "17O", "quadrupole_coupling_size_MHz": 8.35, "highest_NQR_line_MHz": 2.5}}}, "ground_state": {"method": "r²SCAN", "program": "dft", "energy_above_hull_meV_per_atom": 81, "magnetic_order": "none"}, "notes_on_the_results": {"notes": ["The remaining notes are on the crystal's structure and ground state.", "The crystal lies 81 meV per atom above another structure of this formula, one from the Materials Project in space group C2/c."]}, "run_times": {"this_property": ["r²SCAN single point with electric field gradients (9 atoms, 400 k-points): 11 s on 4 vCPUs (AMD EPYC)."]}}